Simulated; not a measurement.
{"material": "CoSn₂ on 4H-SiC(000-1)", "family": "contacts to silicon carbide", "design": {"semiconductor": "4H-SiC", "face": "(000-1)", "contact": "CoSn2"}, "name": "CoSn₂ on 4H-SiC(000-1)", "semiconductor": "4H-SiC", "semiconductor_face": "(000-1)", "contact": "CoSn2", "contact_structure": "relaxed from COD 1524261", "contact_space_group": "I4/mcm", "spin": "none, so any magnetic order is left out", "terminating_element": null, "segregated_element": null, "method": "Periodic cells of alternating semiconductor and contact, each with two interfaces and its own orientation of the contact, which takes the strain. The learned potential PET-MAD chose each cell's endings and arrangement. Our DFT code then relaxed all but the semiconductor's middle in r²SCAN (PAW, 480 eV). A barrier joins r²SCAN's Fermi level to the bulk's HSE06 band edges through the electrostatic potential in that middle, with spin–orbit coupling in the valence edge. It is the named face's, and the interface energy is the mean of that face's and the opposite one's. The interface energy is against the bulk semiconductor and the strained contact, whose strain energy is the learned potential's, at the chemical potentials given, which are in the middle of any range that is left free, and against the pure element for any added atoms. That with no reservoir has each cell at the potentials that favour it least, of those that the two crystals allow. A relaxation has settled once its forces are under 0.12 eV/Å and the next step promises under 0.03 eV, or once they are under 0.35 eV/Å and two steps have gained under 0.03 eV.", "check_against_measurements": {"summary": "This method failed its comparison with measurements on such contacts. Against 8 published barriers of cleanly laid or reacted contacts on bare 6H-SiC, it was 0.39 eV off (root mean square), and 0.18 eV too high on average. Seven more, on oxygen-covered 3C-SiC, were 0.71 eV too low. Over all 15, the difference between two contacts was 0.51 eV off, which is worse than the 0.41 eV of predicting none, and had the right sign in only 12 of 23 pairs that differ by 0.2 eV or more. Most compounds, and interface energies, are unchecked. The calculated gaps are 0.11 to 0.14 eV under the measured ones in Hara's thesis (Kyoto University). So these values are this method's, and aren't known to be a real contact's.", "properties": {}}, "notes": ["with one cell, the barrier is that of the arrangement found, and another search could give a different one", "on this polar face the barrier is rough, as the potential's slope in the semiconductor's middle is followed in a straight line to the face", "every interface is clean and at 0 K; the search lets the outer 3 to 4 Å of each crystal mix, which for a reactive metal can take up most or all of the contact, as that may be only 11 Å thick", "the search is short and can miss the lowest arrangement, and the barriers have no image lowering or band bending", "the k-mesh is shifted to leave out the zone's centre, so states at a band's very edge aren't sampled; a negative barrier means that the Fermi level lies in the band, and its size is rough", "VASP supplied the band edges' small steps from the k-mesh to the true extrema, and the spin–orbit shift", "the search could add or remove outer atoms, so the element that meets the contact needn't be the one that usually ends this face"], "electron_barrier_eV": 1.56, "hole_barrier_eV": 1.57, "hse06_band_gap_eV": 3.14, "interface_energy_J_per_m2": 1.24, "interface_energy_with_no_reservoir_J_per_m2": 1.48, "values_are": "means over the cells", "cells_without_a_result": 0, "barrier_standard_error_eV": 0.27, "barrier_standard_error_is": "from the 0.27 eV by which such a contact's cells usually scatter", "chemical_potentials_against_the_elements_eV": {"Si": -0.36, "C": -0.36, "Co": 0.03, "Sn": 0.03}, "cells": [{"contact_face": "(110)", "contact_strains_percent": [3.4, -1.9], "area_angstrom2": 24.6, "formula": "C24Co10Si26Sn12", "electron_barrier_eV": 1.56, "hole_barrier_eV": 1.57, "interface_energy_J_per_m2": 1.24, "rough_electron_barrier_at_the_opposite_face_eV": 1.61, "k_mesh": [6, 6, 1], "largest_force_eV_per_angstrom": 0.048, "relaxation_settled": true, "thickest_mixed_layer_angstrom": 0.0, "contact_atoms": 22, "contact_atoms_over_3.6_angstrom_from_the_semiconductors": 14, "structure_from_the_learned_potential": {"lattice_angstrom": [[4.614, 2.664, 0.0], [-4.614, 2.664, 0.0], [2.26, 0.819, 36.635]], "species": ["Sn", "Sn", "Sn", "Co", "Co", "Co", "Si", "Si", "Si", "C", "C", "C", "Si", "Si", "Si", "C", "C", "C", "Si", "Si", "Si", "C", "C", "C", "Si", "Si", "Si", "C", "C", "C", "Si", "Si", "Si", "C", "C", "C", "Si", "Si", "Si", "C", "C", "C", "Si", "Si", "Si", "C", "C", "C", "Si", "Si", "Si", "C", "C", "C", "Si", "Si", "Co", "Co", "Co", "Sn", "Sn", "Sn", "Sn", "Co", "Co", "Sn", "Sn", "Sn", "Sn", "Co", "Co", "Sn"], "cartesian_positions_angstrom": [[-0.719, 1.908, -14.538], [0.836, 4.433, -14.544], [2.337, 1.8, -12.906], [0.013, 0.464, -12.648], [-2.223, 1.843, -12.486], [0.133, 3.203, -12.092], [0.022, 0.049, -10.462], [-1.564, 2.628, -10.418], [1.539, 2.689, -10.325], [-0.022, 3.577, -9.822], [1.552, 0.906, -9.742], [3.082, 3.547, -9.727], [-0.006, 3.555, -7.895], [-3.072, 3.555, -7.868], [-1.535, 0.89, -7.857], [1.528, 4.439, -7.255], [0.002, 1.786, -7.253], [-1.533, 4.438, -7.247], [0.001, 1.781, -5.356], [1.534, 4.441, -5.356], [-1.534, 4.44, -5.352], [1.538, 0.89, -4.722], [-1.538, 0.89, -4.724], [0.0, 3.553, -4.717], [1.538, 0.888, -2.832], [-1.538, 0.888, -2.832], [0.0, 3.552, -2.832], [-1.538, 2.664, -2.209], [0.0, 0.0, -2.209], [1.538, 2.664, -2.209], [-1.538, 2.664, -0.315], [0.0, 0.0, -0.315], [1.538, 2.664, -0.315], [1.538, 0.888, 0.315], [-1.538, 0.888, 0.315], [0.0, 3.552, 0.315], [1.538, 0.888, 2.203], [-1.538, 0.888, 2.203], [0.0, 3.552, 2.203], [0.0, 1.776, 2.826], [1.538, 4.44, 2.826], [-1.538, 4.44, 2.826], [-0.0, 1.778, 4.721], [1.54, 4.437, 4.721], [-1.54, 4.438, 4.721], [1.53, 0.882, 5.354], [-1.531, 0.883, 5.357], [-0.0, 3.559, 5.356], [1.499, 0.863, 7.245], [-0.0, 3.592, 7.249], [-1.501, 0.864, 7.25], [0.0, -0.003, 7.961], [-1.54, 2.664, 7.809], [1.539, 2.658, 7.809], [-1.544, 2.674, 9.634], [1.544, 2.655, 9.635], [0.0, 2.645, 11.152], [-2.322, 1.342, 11.153], [2.326, 1.344, 11.189], [0.002, 0.001, 10.509], [-1.526, 2.646, 13.308], [1.527, 2.685, 13.308], [-0.002, -0.002, 14.754], [0.001, 2.662, 15.522], [-2.307, 1.332, 15.525], [2.304, 1.33, 16.247], [0.761, 4.008, 17.708], [-0.766, 1.317, 17.709], [2.306, 1.328, 19.197], [-2.308, 1.328, 19.937], [0.002, 2.663, 19.906], [-0.001, -0.003, 20.693]]}, "structure_relaxed_in_r2scan": {"lattice_angstrom": [[4.614, 2.664, 0.0], [-4.614, 2.664, 0.0], [2.271, 0.791, 36.654]], "species": ["Sn", "Sn", "Sn", "Co", "Co", "Co", "Si", "Si", "Si", "C", "C", "C", "Si", "Si", "Si", "C", "C", "C", "Si", "Si", "Si", "C", "C", "C", "Si", "Si", "Si", "C", "C", "C", "Si", "Si", "Si", "C", "C", "C", "Si", "Si", "Si", "C", "C", "C", "Si", "Si", "Si", "C", "C", "C", "Si", "Si", "Si", "C", "C", "C", "Si", "Si", "Co", "Co", "Co", "Sn", "Sn", "Sn", "Sn", "Co", "Co", "Sn", "Sn", "Sn", "Sn", "Co", "Co", "Sn"], "cartesian_positions_angstrom": [[-0.716, 1.93, -14.547], [0.819, 4.485, -14.552], [2.352, 1.828, -12.907], [0.008, 0.504, -12.641], [-2.222, 1.883, -12.498], [0.142, 3.241, -12.099], [0.019, 0.048, -10.473], [-1.565, 2.612, -10.42], [1.542, 2.668, -10.321], [-0.022, 3.567, -9.823], [1.554, 0.89, -9.736], [3.08, 3.533, -9.722], [-0.01, 3.548, -7.894], [-3.072, 3.545, -7.864], [-1.538, 0.879, -7.854], [1.528, 4.43, -7.251], [0.0, 1.778, -7.251], [-1.534, 4.43, -7.239], [-0.0, 1.778, -5.354], [1.532, 4.435, -5.354], [-1.534, 4.435, -5.348], [1.536, 0.886, -4.723], [-1.539, 0.887, -4.724], [-0.0, 3.549, -4.716], [1.538, 0.888, -2.832], [-1.538, 0.888, -2.832], [0.0, 3.552, -2.832], [-1.538, 2.664, -2.209], [0.0, 0.0, -2.209], [1.538, 2.664, -2.209], [-1.538, 2.664, -0.315], [0.0, 0.0, -0.315], [1.538, 2.664, -0.315], [1.538, 0.888, 0.315], [-1.538, 0.888, 0.315], [0.0, 3.552, 0.315], [1.538, 0.888, 2.203], [-1.538, 0.888, 2.203], [0.0, 3.552, 2.203], [0.0, 1.776, 2.826], [1.538, 4.44, 2.826], [-1.538, 4.44, 2.826], [-0.0, 1.777, 4.722], [1.539, 4.438, 4.722], [-1.539, 4.438, 4.722], [1.531, 0.884, 5.351], [-1.532, 0.884, 5.353], [0.001, 3.558, 5.353], [1.504, 0.867, 7.242], [-0.0, 3.588, 7.246], [-1.505, 0.867, 7.246], [0.0, -0.002, 7.944], [-1.54, 2.664, 7.806], [1.539, 2.659, 7.806], [-1.538, 2.663, 9.632], [1.537, 2.662, 9.632], [-0.0, 2.678, 11.162], [-2.296, 1.324, 11.162], [2.296, 1.325, 11.182], [0.001, 0.0, 10.456], [-1.528, 2.644, 13.296], [1.525, 2.682, 13.296], [-0.0, -0.001, 14.788], [-0.0, 2.662, 15.508], [-2.307, 1.332, 15.516], [2.305, 1.332, 16.238], [0.768, 4.005, 17.722], [-0.769, 1.322, 17.724], [2.306, 1.33, 19.205], [-2.31, 1.331, 19.92], [0.0, 2.666, 19.915], [-0.001, 0.002, 20.724]]}}], "notes_on_the_results": {"notes": ["the search could add or remove atoms at the chemical potentials given, as if from a reservoir, and the interface energy includes what that gained; had the two crystals been their only source, with pure elements left over, the same cells would give 1.48 J/m², or less if those elements reacted in turn"]}, "run_times": ["structure search with the learned potential PET-MAD, 3 runs (72 to 136 atoms): 462 to 747 s each on 16 vCPUs (AMD EPYC).", "r²SCAN relaxation in our DFT code (72 atoms): 60 s on 16 vCPUs (AMD EPYC).", "r²SCAN single point in our DFT code (72 atoms): 171 s on 16 vCPUs (AMD EPYC)."]}